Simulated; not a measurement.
{"formula": "BaAu10Al2", "space_group": "Fmmm", "property": "electric field gradients and quadrupole couplings", "method": {"name": "r²SCAN", "program": "dft", "known_error": "These runs use's own PAW data, which differ from the ground state's."}, "notes": ["The gradients are for atoms at rest. Vzz is the tensor's principal value of largest size. A coupling is the size of eQVzz/h, for the isotope's tabulated quadrupole moment Q (Stone, IAEA, INDC(NDS)-0833, 2021). A site's number counts its element's sites in the structure's order.", "Spin–orbit coupling is left out, which can move the gradients at and beside Au. In our tests it moved some heavy elements' by next to nothing, and Bi's in Bi₂Se₃ by over half."], "caution": "Some of these results are doubtful; see the notes after them.", "structure": {"cell": {"a": 5.507, "b": 12.305, "c": 14.884}, "sites": [["Ba", "4a", 0, 0, 0], ["Au", "8e", 0.25, 0.25, 0], ["Au", "16m", 0, 0.115, 0.3737], ["Au", "16m", 0, 0.1613, 0.1748], ["Al", "8d", 0.25, 0, 0.25]], "relaxed_in": "r²SCAN", "starting_structure": "a guess, made by putting other elements into a known structure and scaling its cell"}, "values": {"sites": {"Ba": {"Vzz_1e21_V_per_m2": 3.62, "asymmetry": 0.4, "isotope": "137Ba", "quadrupole_coupling_size_MHz": 20.7, "highest_NQR_line_MHz": 10.6}, "Au1": {"Vzz_1e21_V_per_m2": 29.9, "asymmetry": 0.62, "Vzz_axis": "at 70° to its shortest bond (to Au)", "isotope": "197Au", "quadrupole_coupling_size_MHz": 395, "highest_NQR_line_MHz": 210}, "Au2": {"Vzz_1e21_V_per_m2": -13.5, "asymmetry": 0.45, "Vzz_axis": "at 40° to its shortest bond (to Al)", "isotope": "197Au", "quadrupole_coupling_size_MHz": 179, "highest_NQR_line_MHz": 92.4}, "Au3": {"Vzz_1e21_V_per_m2": 13.0, "asymmetry": 0.67, "Vzz_axis": "at 82° to its shortest bond (to Al)", "isotope": "197Au", "quadrupole_coupling_size_MHz": 172, "highest_NQR_line_MHz": 92.3}, "Al": {"Vzz_1e21_V_per_m2": -0.42, "asymmetry": 0.44, "isotope": "27Al", "quadrupole_coupling_size_MHz": 1.51, "highest_NQR_line_MHz": 0.436}}}, "ground_state": {"method": "r²SCAN", "program": "dft", "energy_above_hull_meV_per_atom": 18, "magnetic_order": "none"}, "notes_on_the_results": {"notes": ["By Löwdin's projections in the DFT code, Au1's d orbitals hold 9.73 electrons, and dxy + dx²−y² − (dxz + dyz)/2 − dz² is 0.00, with z along the axis of Vzz; Au2's d orbitals hold 9.71 electrons, and dxy + dx²−y² − (dxz + dyz)/2 − dz² is +0.04, with z along the axis of Vzz; Au3's d orbitals hold 9.72 electrons, and dxy + dx²−y² − (dxz + dyz)/2 − dz² is −0.05, with z along the axis of Vzz. These counts move charge from anions to cations, so they compare only between sites with like neighbours, and to about 0.03 electron. A positive imbalance makes Vzz more positive, but uneven p orbitals, which aren't counted, often outweigh it.", "The gradient at Au1, Au2 and Au3 is less sure than the known error says. Those of linear gold(I) were 11 to 38% too small, and those of square-planar gold(III) up to 1.9 mm/s off, most of all where the measured one is near zero.", "At Ba and Al, a coarser mesh of k-points may change the gradient by up to a quarter, or by 0.04 × 10²¹ V/m² where it is small."]}, "run_times": {"this_property": ["r²SCAN single point with electric field gradients (13 atoms, 864 k-points): 3.1 min on 4 vCPUs (Intel Xeon).", "r²SCAN single point with electric field gradients on a coarser k-mesh as a check (13 atoms, 375 k-points): 33 s on 4 vCPUs (Intel Xeon).", "r²SCAN single point (13 atoms, 375 k-points): 13 s on 16 vCPUs (AMD EPYC).", "Together these used 18 vCPU-minutes."]}}